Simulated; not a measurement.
{"formula": "MnCo3C", "space_group": "Pm-3m", "property": "band gap", "method": {"name": "HSE06, without phonons or spin–orbit coupling", "program": "dft", "known_error": "In our tests HSE06 closed several narrow gaps, of up to 0.3 eV, and an optical one of 0.75 eV. A zero can also be false where the real crystal has a lower symmetry."}, "notes": ["The remaining notes are on the crystal's structure and ground state.", "r²SCAN puts the magnetic metals Cr, Fe and Co too low in energy beside many of their compounds, so one that has been made can seem unstable, most of all where that element is among its competing phases.", "A non-collinear magnetic order, of which none was calculated, may be lower.", "r²SCAN can give a metal moments that are too large, or that the real one lacks, and can choose the wrong order."], "structure": {"cell": {"a": 3.749}, "sites": [["Mn", "1a", 0, 0, 0], ["Co", "3c", 0, 0.5, 0.5], ["C", "1b", 0.5, 0.5, 0.5]], "relaxed_in": "r²SCAN", "starting_structure": "a calculated one from the Alexandria database"}, "values": {"band_gap_eV": 0.0}, "ground_state": {"method": "r²SCAN", "program": "dft", "energy_above_hull_meV_per_atom": 116, "band_gap_eV": 0.0, "magnetic_order": "ferromagnetic"}, "notes_on_the_results": {"notes": ["Neither spin has a gap at the Fermi level in HSE06."]}, "run_times": {"this_property": ["HSE06 single point with band energies (5 atoms, 7×7×7 k-mesh, bands at 8 k-points, spin-polarised): 2.2 min on 16 vCPUs (AMD EPYC).", "HSE06 single point (5 atoms, 7×7×7 k-mesh, spin-polarised): 28 s on 16 vCPUs (AMD EPYC).", "Together these used 43 vCPU-minutes."]}}